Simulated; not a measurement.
{"formula": "FeRh4", "space_group": "C2/m", "property": "altermagnetism and spin splitting", "method": {"name": "r²SCAN", "program": "dft", "known_error": "Its classing of a given order agreed with a second analysis for all 137 antiferromagnets in our tests, so it is as sure as the calculated order and structure."}, "notes": ["The remaining notes are on the crystal's structure and ground state.", "r²SCAN puts the magnetic metals Cr, Fe and Co too low in energy beside many of their compounds, so one that has been made can seem unstable, most of all where that element is among its competing phases.", "r²SCAN can give a metal moments that are too large, or that the real one lacks, and can choose the wrong order."], "values": {"is_altermagnet": false, "largest_spin_moment_within_a_sphere_μB": 3.3}, "structure": {"cell": {"a": 8.847, "b": 2.7, "c": 6.551, "beta": 120.18}, "sites": [["Fe", "2a", 0, 0, 0], ["Rh", "4i", 0.2048, 0, 0.806], ["Rh", "4i", 0.3992, 0, 0.6011]], "relaxed_in": "r²SCAN", "starting_structure": "a calculated one from the Alexandria database"}, "ground_state": {"method": "r²SCAN", "program": "dft", "energy_above_hull_meV_per_atom": 42, "magnetic_order": "antiferromagnetic"}, "notes_on_the_results": {"notes": ["In the calculated order, spins are parallel out to 5.40 Å, and opposed in all of the Fe–Fe pairs at 5.93 Å and in none at 6.00 Å. The real crystal's pattern can be another.", "It isn't an altermagnet, since a translation takes one spin's atoms to the other's, which makes the two spins' bands the same at every k-point. None of the orders that were searched is one."]}}